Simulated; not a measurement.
{"formula": "KAlGeO4", "space_group": "P6_3", "property": "spin–orbit splittings at the band edges", "method": {"name": "r²SCAN with spin–orbit coupling", "program": "dft", "known_error": "In our tests on 11 semiconductors with no atom heavier than tellurium, r²SCAN's split-off energies were typically 5% under the measured ones (in Carrier and Wei, arXiv:cond-mat/0403409), while its gaps are usually too narrow, and its spin splittings have had only one test against measurement (Sakano et al., arXiv:1205.3005)."}, "notes": ["The bands, and so the gap, were made self-consistent with spin–orbit coupling, with no atom moved.", "Coordinates of k are in the reciprocal axes of the conventional cell.", "The remaining notes are on the crystal's structure and ground state.", "The gap in r²SCAN is typically 20 to 30% too narrow, by our tests."], "structure": {"cell": {"a": 5.234, "c": 9.041}, "sites": [["K", "2a", 0, 0, 0], ["Al", "2b", "1/3", "2/3", 0.1897], ["Ge", "2b", "1/3", "2/3", 0.8061], ["O", "2b", "1/3", "2/3", 0.998], ["O", "6c", -0.0008, 0.3658, 0.2485]], "relaxed_in": "r²SCAN", "starting_structure": "a calculated one from the Open Quantum Materials Database"}, "values": {"r²SCAN_gap_without_the_coupling_eV": 4.55, "r²SCAN_gap_with_the_coupling_eV": 4.55, "valence_top_at": "near k = (0, 0, 0.33)", "conduction_bottom_at": "Γ", "valence_spin_splitting_meV": 12, "conduction_spin_splitting_meV": 0, "conduction_spin_splitting_coefficient_α_eV_Å": "under 0.05"}, "ground_state": {"method": "r²SCAN", "program": "dft", "energy_above_hull_meV_per_atom": 11, "magnetic_order": "none"}, "notes_on_the_results": {"notes": ["Without the coupling, neither edge is a threefold level that lies clear of the other bands, so no split-off energy is given.", "Spins at the valence edge: the band's two branches lie 12 meV apart. The edge lies 0.116 Å⁻¹ from A, where time reversal makes them meet, and 47 meV higher than the band there. That is more than the splitting, so the edge has been moved by something else, and no linear coefficient describes it.", "Spins at the conduction edge: the band's two branches lie within 1 meV of each other. Near Γ they have no splitting that is linear in k, or one with a coefficient under 0.05 eV Å.", "The remaining notes are on the crystal's structure and ground state.", "The crystal lies 11 meV per atom above another structure of this formula, one from the Materials Project in space group P6_3 too but with its atoms arranged differently."]}, "run_times": {"this_property": ["r²SCAN+SOC single point with band energies (14 atoms, 75 k-points, with a search for the band edges over many further k-points): 16 s on 16 vCPUs (AMD EPYC)."]}}